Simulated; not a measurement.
{"formula": "Si3N4", "crystal": "β-Si3N4", "space_group": "P6_3/m", "property": "how much a point defect lowers the lattice thermal conductivity", "of": {"defect": "As on Si's site", "site": "6h (0.1754, 0.406, 0.25)", "charge": -1, "unpaired_electrons": 0, "guest's_distance_from_that_site_in_r²SCAN_Å": 1.52, "masses_amu": {"As": 74.9, "Si": 28.1}, "1e20_per_cm3_as_percent_of_the_atoms": 0.1}, "series": ["Defects on Si's site in β-Si3N4, at a charge of −1, as scatterers of heat", "As on Si's site in β-Si3N4, at each charge, as a scatterer of heat", "As on Si's site in different crystals, at a charge of −1, as a scatterer of heat"], "method": {"programs": "VASP 6.6.1 for the forces, phono3py 4.13 for three-phonon scattering and the Boltzmann equation, FourPhonon 1.3 for four-phonon scattering, and our own scripts for the sum over the three lowest branches, isotope scattering (by Tamura's formula), relaxations, force constants and T-matrix", "steps": ["The defect's spin and starting structure were taken from a separate search of ours in VASP, among several structures. By that search's energies in r²SCAN, set against HSE06's band edges, this is its stable charge for Fermi levels from 3.11 to 4.95 eV above the valence-band top, in a gap of 5.77 eV.", "It was relaxed in r²SCAN in supercells of 84 and 210 sites, and from r²SCAN's structure in HSE06 and in PBEsol in 84, each at that method's own lattice constants, in a uniform background charge. Its distances and stretching constants are given for the large supercell in r²SCAN, and for the small one in the other two.", "In each of those, force constants were calculated for the guest and its first neighbours, and for any far-moved or spin-bearing atoms and their neighbours, by moves of ±0.02 Å, with symmetry used for equivalent atoms. In r²SCAN's small supercell that was done for the nearest 17 atoms, out to about the second neighbours, and every method takes the outer ones' part from there. HSE06 and PBEsol take the change from the small supercell to the large one from r²SCAN. Further out, to about 9 Å, the change in the force constants comes from the defect's strain and the pure crystal's third-order constants.", "Each phonon's rate of scattering is the T-matrix's, which holds to all orders for one defect in an endless crystal (after Mingo and others, 2010). It's averaged over the defect's orientations, multiplied by the concentration, and added to the phonon's other rates. A rate that is given for a frequency is a weighted mean over the phonons within about 12% of it, each scaled to it as the fourth power (or within about 20% and as the square, for the pure crystal's). So near a sharp resonance it can be far from the rate at that very frequency. Mass and bonds interfere, so their separate parts don't add up to the whole. A resonance here is a frequency at which one scattering channel's phase shift rises through an odd multiple of π/2, where that channel scatters as strongly as it can. It may be sharp or very broad, and is counted only if the shift goes on by at least 0.1π before it falls back. The shifts are found with the crystal's spectrum smoothed over about 0.2% of its highest frequency, so a resonance that needs a sharper feature of that spectrum, such as a flat band's edge, isn't counted. In 200 tests on coarser grids of frequencies and wavevectors, 96% gave the same result within 3%. In the others the lowest resonance moved by up to 60%, or was found on only one grid.", "The pure crystal was relaxed in each method, at 0 K and with no thermal expansion. HSE06's was relaxed in r²SCAN with the hybrid's change in the forces and stress added, as found in a supercell of 84 atoms.", "Its harmonic force constants come from moving each atom by ±0.02 Å, in r²SCAN in a supercell of 210 atoms. HSE06's and PBEsol's are those, plus the method's own difference from r²SCAN in 84 atoms. Each supercell has one k-point, away from Γ, and a cutoff of 420 eV. The dipoles' long-range part has VASP's Born charges in PBEsol, and the electronic permittivity in r²SCAN from our DFT code. It's multiplied by 1.01 in HSE06 and 0.93 in PBEsol, as fitted to their distant force constants.", "Its third- and fourth-order constants were fitted to the forces in small, randomly shaken supercells, in r²SCAN and in PBEsol. HSE06 has no fit of its own. It takes r²SCAN's, with the third order multiplied by 1.01, the ratio of the two methods' cubic forces in one shaken supercell.", "The conductivity is the lattice's alone, with three-phonon, four-phonon and natural isotope scattering, and is a mean over directions unless one is named. Relaxation times were summed over a mesh of 1,701 wavevectors, except in the three lowest branches, which our own script summed over 6,000 distinct ones that crowd towards Γ. There the three- and four-phonon rates are interpolated, with the three-phonon ones near Γ calculated on meshes two and four times as fine. For longer waves than were calculated, both are taken to fall as the square of the frequency. What the full solution of the Boltzmann equation adds to the relaxation times' result was taken from a mesh of 275 wavevectors, and the tunnelling between branches was added."], "known_error": "This method missed our pass mark against measurements at 300 K. For 11 impurities that give few free carriers, r²SCAN's added thermal resistivity is typically off by a factor of 1.6, either way, where the mark was 1.5. The worst three are off by 2.5 to 3, and the conductivity itself typically by 22%. Of 21 pairs of their samples that differ clearly, 15 are in the right order. A twelfth impurity gave no result. It's much worse for dopants that give free carriers. For five in Si, 3C-SiC and GaN, the measured added resistivity is typically four times r²SCAN's, and can be far more, probably because the carriers' own scattering is left out. So these values aren't those of a crystal with that many free carriers. The change in the force constants is cut off beyond the nearest atoms, in every method alike. Against r²SCAN's own forces for a frozen sound wave, on ten dopants, that put the bonds' part of the scattering off by about 10% in the middle of the acoustic band, and by a typical factor of 1.5 (2.7 at worst) at the lowest frequencies tested, either way. Against published calculations of 12 defects, r²SCAN's added resistivity is within 40% for nine. For three shallow dopants it's about two to four times smaller than theirs, which we haven't explained."}, "results": {"r²SCAN": {"mean_conductivity_at_300_K_without_free_carriers_W_per_m_K": {"pure": 208, "1e17 per cm³": 207, "1e18 per cm³": 202, "1e19 per cm³": 166, "1e20 per cm³": 86.0, "1e21 per cm³": 35.1}, "defects_per_cm3_that_lower_it_by": {"a tenth": 3.9e+18, "half": 5.9e+19}, "with_1e20_defects_per_cm3": {"fall_at_300_K_percent": 59, "added_thermal_resistivity_at_300_K_m_K_per_kW": 6.8, "conductivity_at_300_K_with_part_of_the_scattering_W_per_m_K": {"the change of mass alone": 123, "the change of the bonds alone": 110}, "other_conductivities_W_per_m_K": {"across c, at 300 K": {"pure": 143, "with_defects": 67.7}, "along c, at 300 K": {"pure": 337, "with_defects": 123}, "at 200 K": {"pure": 395, "with_defects": 127}, "at 400 K": {"pure": 137, "with_defects": 67.2}, "at 600 K": {"pure": 80.8, "with_defects": 48.2}, "with boundaries that limit free paths to 20 nm, at 300 K": {"pure": 25.1, "with_defects": 16.7}, "with boundaries that limit free paths to 100 nm, at 300 K": {"pure": 66.8, "with_defects": 30.4}, "with boundaries that limit free paths to 1000 nm, at 300 K": {"pure": 143, "with_defects": 50.4}}, "below_which_half_of_the_heat_is_carried_by_relaxation_times_at_300_K": {"frequency_THz": {"pure": 5.0}, "free_path_nm": {"pure": 260}}, "mean_scattering_rates_of_phonons_at_300_K_per_ns": {"2 THz": {"by_the_defects": 1.2, "by_their_mass_alone": 0.41, "by_their_bonds_alone": 0.71, "in_the_pure_crystal": 5.8}, "3 THz": {"by_the_defects": 12, "by_their_mass_alone": 3.3, "by_their_bonds_alone": 9.1, "in_the_pure_crystal": 13}, "4 THz": {"by_the_defects": 81, "by_their_mass_alone": 10, "by_their_bonds_alone": 12, "in_the_pure_crystal": 17}, "6 THz": {"by_the_defects": 160, "by_their_mass_alone": 95, "by_their_bonds_alone": 140, "in_the_pure_crystal": 37}, "8 THz": {"by_the_defects": 170, "by_their_mass_alone": 79, "by_their_bonds_alone": 150, "in_the_pure_crystal": 52}, "12 THz": {"by_the_defects": 140, "by_their_mass_alone": 52, "by_their_bonds_alone": 130, "in_the_pure_crystal": 86}}}, "lowest_resonance": {"frequency_THz": 4.3}, "the_guest's_neighbours": [{"to": "1 N", "distance_Å": 1.86, "stretching_constant_eV_per_Å2": 12.7}, {"to": "2 N", "distance_Å": 1.91, "stretching_constant_eV_per_Å2": 10.2}, {"to": "1 N", "distance_Å": 3.32, "stretching_constant_eV_per_Å2": -0.8}], "Si's_neighbours_in_the_pure_crystal": [{"to": "4 N", "distance_Å": 1.73, "stretching_constant_eV_per_Å2": 15.8}], "principal_stiffnesses_against_moving_that_atom_alone_eV_per_Å2": {"As": [17.2, 20.4, 30.0], "Si in the pure crystal": [33.6, 36.5, 38.8]}}, "HSE06": {"mean_conductivity_at_300_K_without_free_carriers_W_per_m_K": {"pure": 207, "1e17 per cm³": 207, "1e18 per cm³": 201, "1e19 per cm³": 165, "1e20 per cm³": 85.6, "1e21 per cm³": 34.9}, "defects_per_cm3_that_lower_it_by": {"a tenth": 3.9e+18, "half": 5.9e+19}, "with_1e20_defects_per_cm3": {"fall_at_300_K_percent": 59, "added_thermal_resistivity_at_300_K_m_K_per_kW": 6.9, "conductivity_at_300_K_with_part_of_the_scattering_W_per_m_K": {"the change of mass alone": 123, "the change of the bonds alone": 109}, "other_conductivities_W_per_m_K": {"across c, at 300 K": {"pure": 143, "with_defects": 67.3}, "along c, at 300 K": {"pure": 336, "with_defects": 122}, "at 200 K": {"pure": 391, "with_defects": 126}, "at 400 K": {"pure": 137, "with_defects": 67.2}, "at 600 K": {"pure": 81.0, "with_defects": 48.3}, "with boundaries that limit free paths to 20 nm, at 300 K": {"pure": 25.3, "with_defects": 16.9}, "with boundaries that limit free paths to 100 nm, at 300 K": {"pure": 67.2, "with_defects": 30.6}, "with boundaries that limit free paths to 1000 nm, at 300 K": {"pure": 143, "with_defects": 50.5}}, "below_which_half_of_the_heat_is_carried_by_relaxation_times_at_300_K": {"frequency_THz": {"pure": 5.0}, "free_path_nm": {"pure": 260}}, "mean_scattering_rates_of_phonons_at_300_K_per_ns": {"2 THz": {"by_the_defects": 1.2, "by_their_mass_alone": 0.41, "by_their_bonds_alone": 0.71, "in_the_pure_crystal": 6.0}, "3 THz": {"by_the_defects": 11, "by_their_mass_alone": 3.3, "by_their_bonds_alone": 9.0, "in_the_pure_crystal": 13}, "4 THz": {"by_the_defects": 82, "by_their_mass_alone": 10, "by_their_bonds_alone": 12, "in_the_pure_crystal": 17}, "6 THz": {"by_the_defects": 160, "by_their_mass_alone": 94, "by_their_bonds_alone": 140, "in_the_pure_crystal": 37}, "8 THz": {"by_the_defects": 170, "by_their_mass_alone": 78, "by_their_bonds_alone": 150, "in_the_pure_crystal": 53}, "12 THz": {"by_the_defects": 140, "by_their_mass_alone": 52, "by_their_bonds_alone": 130, "in_the_pure_crystal": 86}}}, "lowest_resonance": {"frequency_THz": 4.4}, "the_guest's_neighbours": [{"to": "1 N", "distance_Å": 1.86, "stretching_constant_eV_per_Å2": 13.4}, {"to": "2 N", "distance_Å": 1.9, "stretching_constant_eV_per_Å2": 11.2}, {"to": "1 N", "distance_Å": 3.33, "stretching_constant_eV_per_Å2": -0.9}], "Si's_neighbours_in_the_pure_crystal": [{"to": "4 N", "distance_Å": 1.73, "stretching_constant_eV_per_Å2": 16.1}], "principal_stiffnesses_against_moving_that_atom_alone_eV_per_Å2": {"As": [17.9, 21.7, 31.1], "Si in the pure crystal": [33.9, 37.0, 39.3]}}, "PBEsol": {"mean_conductivity_at_300_K_without_free_carriers_W_per_m_K": {"pure": 165, "1e17 per cm³": 164, "1e18 per cm³": 160, "1e19 per cm³": 134, "1e20 per cm³": 70.6, "1e21 per cm³": 28.5}, "defects_per_cm3_that_lower_it_by": {"a tenth": 4.4e+18, "half": 6.5e+19}, "with_1e20_defects_per_cm3": {"fall_at_300_K_percent": 57, "added_thermal_resistivity_at_300_K_m_K_per_kW": 8.1, "conductivity_at_300_K_with_part_of_the_scattering_W_per_m_K": {"the change of mass alone": 102, "the change of the bonds alone": 89.1}, "other_conductivities_W_per_m_K": {"across c, at 300 K": {"pure": 113, "with_defects": 55.1}, "along c, at 300 K": {"pure": 267, "with_defects": 102}, "at 200 K": {"pure": 306, "with_defects": 101}, "at 400 K": {"pure": 110, "with_defects": 55.8}, "at 600 K": {"pure": 65.5, "with_defects": 40.2}, "with boundaries that limit free paths to 20 nm, at 300 K": {"pure": 23.3, "with_defects": 15.7}, "with boundaries that limit free paths to 100 nm, at 300 K": {"pure": 59.0, "with_defects": 27.8}, "with boundaries that limit free paths to 1000 nm, at 300 K": {"pure": 118, "with_defects": 44.4}}, "below_which_half_of_the_heat_is_carried_by_relaxation_times_at_300_K": {"frequency_THz": {"pure": 4.9}, "free_path_nm": {"pure": 210}}, "mean_scattering_rates_of_phonons_at_300_K_per_ns": {"2 THz": {"by_the_defects": 1.6, "by_their_mass_alone": 0.51, "by_their_bonds_alone": 1.0, "in_the_pure_crystal": 7.8}, "3 THz": {"by_the_defects": 14, "by_their_mass_alone": 3.8, "by_their_bonds_alone": 9.8, "in_the_pure_crystal": 17}, "4 THz": {"by_the_defects": 140, "by_their_mass_alone": 12, "by_their_bonds_alone": 13, "in_the_pure_crystal": 21}, "6 THz": {"by_the_defects": 150, "by_their_mass_alone": 95, "by_their_bonds_alone": 160, "in_the_pure_crystal": 45}, "8 THz": {"by_the_defects": 170, "by_their_mass_alone": 65, "by_their_bonds_alone": 150, "in_the_pure_crystal": 66}, "12 THz": {"by_the_defects": 130, "by_their_mass_alone": 49, "by_their_bonds_alone": 130, "in_the_pure_crystal": 110}}}, "lowest_resonance": {"frequency_THz": 4.0}, "the_guest's_neighbours": [{"to": "1 N", "distance_Å": 1.88, "stretching_constant_eV_per_Å2": 11.6}, {"to": "2 N", "distance_Å": 1.92, "stretching_constant_eV_per_Å2": 10.0}, {"to": "1 N", "distance_Å": 3.34, "stretching_constant_eV_per_Å2": -0.7}], "Si's_neighbours_in_the_pure_crystal": [{"to": "4 N", "distance_Å": 1.74, "stretching_constant_eV_per_Å2": 15.6}], "principal_stiffnesses_against_moving_that_atom_alone_eV_per_Å2": {"As": [16.0, 19.2, 27.4], "Si in the pure crystal": [31.8, 35.1, 37.2]}}}, "agreement": "At 300 K, 1e20 of these defects per cm³ lower the mean conductivity by 59% in r²SCAN, 59% in HSE06 and 57% in PBEsol. So the methods agree closely on the added resistivity, whose largest value is 1.19 times the smallest. Beside that of the Si that it replaces, the guest's mean stiffness is 38% lower in r²SCAN, 36% lower in HSE06 and 40% lower in PBEsol. In every method the changes of mass and of the bonds scatter about equally. The lowest resonance is at 4.3 THz in r²SCAN, 4.4 THz in HSE06 and 4.0 THz in PBEsol.", "structure": {"host": {"cell_in_Å": {"r²SCAN": {"a": 7.605, "c": 2.906}, "HSE06": {"a": 7.598, "c": 2.902}, "PBEsol": {"a": 7.626, "c": 2.911}}, "sites_in_r²SCAN": [["Si", "6h", 0.1754, 0.406, 0.25], ["N", "2c", 0.3333, 0.6667, 0.25], ["N", "6h", 0.3303, 0.299, 0.25]], "starting_structure": "a measured one from the Crystallography Open Database"}, "the_guest's_place_in_r²SCAN_as_fractions_of_the_cell": [0.069, 0.175, 0.25], "nearby_atoms_in_r²SCAN_in_Å_from_the_guest_with_x_along_a_and_y_in_the_plane_of_a_and_b": [["As", 0.0, 0.0, 0.0], ["N", 1.66, 0.84, 0.0], ["N", -0.88, 0.83, 1.47], ["N", -0.88, 0.83, -1.47], ["N", -2.38, -0.96, 0.0], ["Si", -2.38, -0.02, 1.49], ["Si", -2.38, -0.02, -1.49], ["Si", 2.44, 0.39, 1.46], ["Si", 2.44, 0.39, -1.46], ["Si", -0.06, 1.49, -2.84], ["Si", -0.06, 1.49, 2.84], ["N", 2.56, -1.36, 1.46], ["N", 2.56, -1.36, -1.46], ["N", 0.15, 3.31, 0.0], ["N", 1.55, 0.82, -2.89], ["N", 1.55, 0.82, 2.89]]}, "notes": {"on all the methods": ["These values are for this defect alone, spread at random, with no clusters or precipitates. The higher concentrations may be far more than the crystal can dissolve.", "A charged defect comes with free carriers or with other defects that balance its charge, and their own scattering is left out, as is any heat that carriers conduct. For a shallow dopant, the free carriers can scatter more than the dopant does.", "The charge's pull on the ions is included only within the supercell. In 16 tests in r²SCAN, carrying it on to 11 Å by Coulomb's law typically raised the added resistivity by about 10% (from −4 to +21%), so it's probably a little low here, unless other charges screen that pull. The rates at the lowest frequencies typically rose by half, and at most nearly threefold, while some others fell. In 56 more tests it moved the lowest resonance by over 10% in about a tenth, and at most by a factor of two.", "In r²SCAN the guest has moved 1.5 Å off the site of the Si that it replaces, so it isn't a plain substitution, and is more like an interstitial beside a vacancy.", "In r²SCAN the defect has less symmetry in the small supercell than in the large one. So where HSE06 and PBEsol split neighbours or stiffnesses that are alike in r²SCAN, that's probably their small supercell's doing.", "Spin–orbit coupling is left out.", "In r²SCAN, the added resistivity at 1e20 per cm³ changes by 1.2% without the finest mesh of wavevectors, by relaxation times, and by under 0.1% if the second neighbours' own force constants come from the strain alone.", "Our conductivity of pure β-Si3N4 is about twice the measured one in r²SCAN and HSE06, and 1.5 times in PBEsol. Li and others (1999) found 69 W/(m K) across c and 180 along it, in single grains of a ceramic, and Tatsumi, Togo and Tanaka (arXiv:1612.08480), who quote that, calculated nearly the same. We haven't explained the gap, though fresh force constants in PBEsol gave our own value again within 5%. So our conductivities, and the shares by which defects lower them, may be much too high.", "The pure crystal's own force constants and scattering rates were calculated once beforehand, in 600 core-hours, which the runs below leave out.", "VASP prints its BRMIX warning once in a charged cell's first, rough run, since that starts from neutral atoms' density. That one is harmless."]}, "run_times": ["r²SCAN relaxation in VASP (84 atoms): 317 s on 16 vCPUs (AMD EPYC).", "r²SCAN force constants in VASP, 3 runs (84 atoms): 821 to 2,390 s each on 16 vCPUs (AMD EPYC, Intel Xeon).", "the change in the force constants, and the supercell's stability, 4 runs: 2 s each on 4 vCPUs (AMD EPYC).", "r²SCAN relaxation in VASP (210 atoms): 1,347 s on 32 vCPUs (AMD EPYC).", "r²SCAN force constants in VASP, 4 runs (210 atoms): 746 to 1,607 s each on 32 vCPUs (AMD EPYC, Intel Xeon).", "the T-matrix, and the Boltzmann equation in phono3py, 3 runs: 175 to 277 s each on 16 vCPUs (AMD EPYC).", "the scattering's phase shifts, for any resonances, 3 runs: 74 to 76 s each on 16 vCPUs (AMD EPYC, Intel Xeon).", "HSE06 relaxation in VASP (84 atoms): 507 s on 16 vCPUs (Intel Xeon).", "HSE06 force constants in VASP, 3 runs (84 atoms): 840 to 1,901 s each on 16 vCPUs (AMD EPYC).", "PBEsol relaxation in VASP (84 atoms): 223 s on 16 vCPUs (AMD EPYC).", "PBEsol force constants in VASP (84 atoms): 782 s on 16 vCPUs (Intel Xeon)."]}